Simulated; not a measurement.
{"formula": "Sr2Cu3O5", "space_group": "Cmmm", "property": "core-level binding energy in X-ray photoemission", "of": {"line": "Sr 3d5/2"}, "method": {"name": "HSE06 without the valence electrons' spin–orbit coupling, with a core electron taken out of one atom in a supercell of 80 atoms, and the valence electrons relaxed (ΔSCF)", "program": "dft", "known_error": "In our tests without moments, this calculation in HSE06 put 15 measured lines of elements past Ti too low by 0.4 to 2.8 eV, so only differences between one element's crystals should be set against measurements."}, "notes": ["The spins were started in the crystal's antiferromagnetic order.", "Counted from the valence band's top, an energy tells as much of that top as of the atom's charge, and a spectrum that is counted from the Fermi level would lie higher.", "The energies are the calculation's own, with no measured line to set their scale. In the supercell, the DFT code's search for a lower state of the electrons was off. Satellites, vibrations and surfaces are left out.", "The remaining notes are on the crystal's structure and ground state.", "r²SCAN can choose the wrong magnetic order, or give one to a crystal that really has none."], "caution": "The crystal's structure or ground state is in some doubt; see the notes after the results.", "structure": {"cell": {"a": 3.916, "b": 19.346, "c": 3.473}, "sites": [["Sr", "4i", 0, 0.1017, 0], ["Cu", "2c", 0.5, 0, 0.5], ["Cu", "4j", 0, 0.3009, 0.5], ["O", "2d", 0, 0, 0.5], ["O", "4j", 0, 0.203, 0.5], ["O", "4j", 0, 0.3998, 0.5]], "relaxed_in": "r²SCAN", "starting_structure": "a calculated one from the Materials Project"}, "values": {"binding_energy_from_the_valence_band_top_eV": 129.87, "counted_from": "the valence band's top"}, "ground_state": {"method": "r²SCAN", "program": "dft", "energy_above_hull_meV_per_atom": 7, "magnetic_order": "antiferromagnetic"}, "notes_on_the_results": {"notes": ["The same calculation in plain r²SCAN gives 132.16 eV. Part of that difference is the core's own, and alike in all of the element's crystals.", "The hole leaves the supercell charged. The DFT code adds 0.28 eV for its periodic images, with the electrons' permittivity of 3.8 to 11.9 that it gives in PBEsol+U.", "The remaining notes are on the crystal's structure and ground state.", "Learned potentials relaxed some other structures of this formula and put them higher, and DFT didn't calculate them, so one may still be lower.", "Without a U, the gap in r²SCAN of a compound with moments on an open d shell can be several times too narrow."]}, "run_times": {"this_property": ["HSE06 single point (20 atoms, 32 k-points, spin-polarised): 37 s on 16 vCPUs (AMD EPYC).", "PBEsol+U DFPT permittivity and Born charges with their ground state (20 atoms, 120 k-points, further k-points of its own for the field's response, spin-polarised): 2.0 min on 16 vCPUs (AMD EPYC).", "pydefect, image-charge correction: 2 s on 4 vCPUs (AMD EPYC).", "HSE06 ΔSCF core-level binding energy from a ground state and a core-hole run (80 atoms, 2×2×2 k-mesh, spin-polarised): 93 min on 32 vCPUs (Intel Xeon).", "r²SCAN single point (20 atoms, 32 k-points, spin-polarised): 16 s on 4 vCPUs (AMD EPYC).", "r²SCAN ΔSCF core-level binding energy from a ground state and a core-hole run (80 atoms, 2×2×2 k-mesh, spin-polarised): 5.7 min on 16 vCPUs (AMD EPYC).", "Together these used 52 vCPU-hours."]}}